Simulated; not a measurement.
{"film": "amorphous In–Zn oxide (In:Zn = 1:3)", "defect": "one H in an oxygen vacancy", "method": "Plane-wave PAW DFT in VASP 6.6.1, with the potentials In_d, Ga_d_GW, Zn, O and H, at 450 eV, in a periodic amorphous cell of about 72 metal atoms, made self-consistent at the one k-point (¼, ¼, ¼). Each run begins with a rough one in PBEsol, which in a charged cell gives a BRMIX warning, as it starts from neutral atoms. Every run is a single point at a structure that r²SCAN relaxed in our DFT code, in a cell that a learned potential had quenched. A defect's structure is a minimum from a search about one site. It needn't be the lowest there, nor its charge the stable one. The cell has one defect for about 100 O, and a uniform background cancels any charge. Its O are matched to the perfect film's by the least movement, which also names any vacant site, and a distance from the defect is from the nearest of that site and its H. r²SCAN and LAK are meta-GGAs, and HSE06 is a screened hybrid. A quadrupole coupling, as NMR sees it, is C_Q = eQV_zz/h, where V_zz is the largest principal value in size of the electric field gradient at the nucleus, with the atoms at rest and no spin. η is that tensor's asymmetry, from 0 to 1, and near 1 the sign of C_Q means little. Q is 2.85783 for ²H, −25.58 for ¹⁷O, 772 for ¹¹⁵In, 107 for ⁷¹Ga and 122 for ⁶⁷Zn, in mb (Pyykkö, Mol. Phys. 116, 1328, 2018), the last good to 8%. The cores are frozen, so their polarisation is left out. The atoms described are any H, any hydroxyl's O, the nearest metal to any H on metal and, where electrons are trapped, the nearby metal or pair of metals whose spheres gain most s electrons in r²SCAN. Beside an H, those must also match the metals that hold the electrons in our DFT code. If that leaves no O or no metal, the most changed one is added, which is that within 4 Å whose 1s level the defect moves most, up or down. In, Ga and Zn count as bonded to O within 2.65, 2.35 and 2.5 Å, and to H within 2.45, 2.2 and 2.25, and H to O within 1.3.", "film's_making": "The film is modelled by 7 cubic, periodic and stoichiometric cells of 153 atoms, with no surface and no hydrogen of their own. A learned potential cooled each from a melt, at 30 K/ps from 1,900 to 700 K, at no pressure. Most compositions were cooled more slowly, but those like this one then tend to crystallise. 3 more of this film's cells were dropped for beginning to crystallise. r²SCAN relaxed the cells to zero pressure, though a cube keeps a shear stress of about 1 GPa, and aged them: it put a vacancy (neutral, and +2) or a proton at each O, or a hydride beside each metal atom, relaxed, undid that and relaxed again, and kept any form that was over 0.04 eV lower with no O–O or metal–metal bond. A wider search can still find lower ones. A sputtered or ALD film isn't made so, and its structure may differ.", "known_errors": "Against PySCF's r²SCAN with all electrons in 11 small molecules, the gradients at In, Ga and Zn were on average 10 to 12% too small with the usual potentials, and 2 to 4% with semicore ones, which free the next s and p shells. With either they were about 4% too small at O, and 3% too large at H. In four cells of amorphous InGaZnO₄, semicore potentials raised In's by 10%, Ga's by 9% and Zn's by 4%. No value here is corrected for that. In five defects' cells with the usual potentials, a cutoff of 600 eV or four k-points moved an element's in r²SCAN by under 1% on average. No larger cell was tried, and no second code has repeated a film.", "lab_check": "Against seven measured couplings of Zn, Ga and O in crystalline oxides and hydroxides, r²SCAN's median miss was 20%, which misses our bar of 15%, LAK's 20% and HSE06's 18%. r²SCAN's were 20 to 26% too small at three Ga, 43% at the one Zn, and up to 17% too large at three O. With semicore potentials, which we tried afterwards, its median miss was 18%. We found none at In or H, or in a film.", "series": "Quadrupole couplings: single H atoms in oxygen vacancies in amorphous In–Zn oxide (In:Zn = 1:3)", "cell": {"name": "cell 7, site 129", "atoms_with_no_defect": "In18 Zn54 O81", "side_Å": 12.42, "film's_density_g/cm³": 6.03}, "charge": "+1", "hydrogen_is": "H on metal", "metals_about_the_vacant_site_in_the_perfect_film": "InZn3", "atoms_within_4_Å_of_the_defect_or_described_below,_by_their_numbers_in_this_cell,_xyz_in_Å": "the vacant site: 0.27 -0.01 -0.03; H 152: 0.00 0.00 0.00; Zn 57: -0.08 0.10 1.76; Zn 32: -1.12 -1.32 -0.45; In 8: -0.09 2.33 -0.25; Zn 36: 2.26 -1.44 -0.51; O 117: 0.64 2.02 1.78; O 120: -0.86 -1.74 1.97; O 141: -0.55 -1.32 -2.41; O 95: 2.30 -0.37 -2.09; O 126: -0.17 1.83 -2.30; Zn 59: 0.62 0.11 -2.99; O 116: -3.01 -0.75 -0.37; O 91: -2.28 2.15 -0.05; O 89: 1.48 -0.70 2.81; O 142: 2.09 2.63 -0.39; Zn 64: 3.14 1.21 -1.15; O 151: 3.62 -0.17 0.22; O 79: 1.97 -2.83 0.71; O 144: -0.74 -3.28 -0.61; O 110: -1.73 0.93 2.81; In 10: 0.84 -2.76 2.68; In 7: 3.44 -0.60 2.23", "nuclei": [{"nucleus": "²H of atom 152", "is": "an H on metal", "neighbours_(and_how_many_O_each_metal_has)": "Zn at 1.76 Å (4 O), Zn at 1.78 Å (4 O), In at 2.34 Å (5 O); nearest O at 2.77 and 2.77 Å", "C_Q_MHz": {"r²SCAN": -0.03, "LAK": -0.03, "HSE06": -0.03}, "η": {"r²SCAN": 0.78, "LAK": 0.78, "HSE06": 0.8}}, {"nucleus": "¹⁷O of atom 95", "is": "the most changed O within 4 Å", "neighbours_(and_how_many_O_each_metal_has)": "Zn at 1.91 Å (3 O), Zn at 1.97 Å (4 O), Zn at 2.02 Å (4 O), Zn at 2.03 Å (4 O)", "from_the_defect_Å": 2.91, "in_the_perfect_film": "Zn at 1.96 Å (4 O), Zn at 1.96 Å (4 O), Zn at 2.00 Å (4 O), Zn at 2.01 Å (4 O)", "moved_from_there_Å": 0.09, "in_the_perfect_film_in_r²SCAN": {"C_Q_MHz": -1.45, "η": 0.26}, "C_Q_MHz": {"r²SCAN": -1.88, "LAK": -1.91, "HSE06": -1.92}, "η": {"r²SCAN": 0.87, "LAK": 0.86, "HSE06": 0.86}}, {"nucleus": "⁶⁷Zn of atom 57", "is": "the nearest metal to an H on metal", "neighbours": "O at 2.01, 2.04, 2.05 and 2.13 Å; H at 1.76 Å; nearest metal Zn at 2.78 Å", "from_the_defect_Å": 1.76, "in_the_perfect_film": "O at 1.96, 2.03, 2.03, 2.09 and 2.13 Å; nearest metal Zn at 2.74 Å", "moved_from_there_Å": 0.15, "in_the_perfect_film_in_r²SCAN": {"C_Q_MHz": 10.3, "η": 0.9}, "C_Q_MHz": {"r²SCAN": -17.9, "LAK": -18.0, "HSE06": -18.2}, "η": {"r²SCAN": 0.15, "LAK": 0.13, "HSE06": 0.12}}], "other_atoms_within_4_Å": {"columns": "the atom (and its neighbours), its distance from the defect in Å, C_Q in MHz in the perfect film in r²SCAN, the same here in r²SCAN, LAK and HSE06, and η here in r²SCAN", "rows": ["Zn 32 (4 O and 1 H, was 4 O) 1.78 14.6 -10.6 -10.8 -10.8 0.60", "In 8 (5 O and 1 H, was 6 O) 2.34 -104 182 182 191 0.70", "Zn 36 (3 O, was 4 O) 2.50 21.5 44.3 45.1 45.4 0.74", "O 117 (In3Zn) 2.75 2.75 -2.59 -2.52 -2.74 0.84", "O 120 (InZn3, was InZn2) 2.77 -3.40 2.95 2.91 3.06 0.95", "O 141 (Zn4) 2.80 -1.63 -1.39 1.33 -1.47 0.96", "O 126 (InZn3) 2.95 -1.96 -2.48 -2.27 -2.64 0.64", "Zn 59 (4 O) 2.98 -14.4 -17.8 -18.0 -18.7 0.57", "O 116 (In2Zn2) 3.13 1.57 1.50 1.41 1.62 0.53", "O 91 (In2Zn2) 3.13 -3.41 -3.66 -3.44 -3.94 0.50", "O 89 (In2Zn2) 3.17 -3.52 -3.13 -2.99 -3.29 0.37", "O 142 (In3Zn) 3.23 -1.78 -1.89 -1.75 -1.94 0.97", "Zn 64 (4 O) 3.31 16.5 17.5 17.9 17.8 0.40", "O 151 (InZn3) 3.37 2.59 1.71 1.62 1.79 0.84", "O 79 (InZn3) 3.38 -2.61 -3.36 -3.29 -3.42 0.34", "O 144 (Zn5) 3.42 1.57 -1.38 -1.32 -1.39 0.90", "O 110 (InZn3) 3.43 3.52 3.33 3.18 3.49 0.87", "In 10 (5 O) 3.91 279 287 286 304 0.83", "In 7 (4 O) 3.94 -182 -184 -183 -198 0.79"]}, "run_times": ["r²SCAN ground state, with core levels and field gradients, in VASP, 2 runs (153 atoms): 355 to 589 s each on 16 vCPUs (AMD EPYC, Intel Xeon).", "LAK ground state, with core levels and field gradients, in VASP (153 atoms): 427 s on 16 vCPUs (AMD EPYC).", "HSE06 ground state, with core levels and field gradients, in VASP (153 atoms): 2,007 s on 16 vCPUs (Intel Xeon)."]}